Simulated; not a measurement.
{"material": "amorphous Ta₉₂Zr₈ oxide", "family": "amorphous high-κ oxides", "design": {"base": "Ta", "second": "Zr", "second_percent": 8, "third": null, "third_percent": 0, "fourth": null, "fourth_percent": 0, "nitrogen": 0}, "nominal_atomic_percent": {"O": 71.1, "Ta": 26.59, "Zr": 2.31}, "method": "One cell of this glass, which learned potentials quenched from the melt and DFT then relaxed. One cell's values scatter about the glass's. Springs kept the hot anions from pairing. So fast a quench leaves more disorder than a real glass has, and the composition may really crystallise or unmix. VASP then calculated the cells in r²SCAN+rVV10 at one k-point, without spin. A cell counts as relaxed if no force is over 0.15 eV/Å. A learned potential proposes how the ions follow a strain or a field, and directions in which it slides are pinned. That can leave one cell's modulus a fifth too high. The moduli are Voigt's averages, an upper bound. Neighbours are counted within 1.32 times the cation's usual distance to its three nearest anions, and their means are over the cations. The mean bond length averages each kind of bond's median. The formation energy is from the elements' crystals and molecules, whose runs had their own cutoff and k-meshes, with no correction. The electrons' responses are plain r²SCAN's. The spectrum is of independent electrons on a finer mesh, with the empty bands raised by HSE06's shift. Tauc's line is fitted where α is 30,000 to 200,000 per cm, and no gap is given where it ends well below the cells' lowest transitions. The index is at 633 nm, from ε∞ in a finite field, with that spectrum's dispersion.", "check_against_measurements": {"summary": "Against measurements on dense films and bulk glasses of oxides and oxynitrides, this method's mean error, and its root-mean-square error in a change, were: density 1% low and 5% (45 cases); Young's modulus 18% low and 21% (29 cases); index 1% high and 3% (34 cases); dielectric constant κ 3% low and 37% (76 cases); Tauc gap 13% low and 23% (31 cases, and 1 with no value). Over amorphous materials of all sorts, they were 1% high and 2% for 50 bond lengths, and 1% high and 13% for 53 coordination numbers. No formation energy or thermal conductivity was compared.", "properties": {"density": {"bar": "met", "least_change_taken_as_resolved": "12%"}, "Young's modulus": {"bar": "missed, with an error in a change of 21% (23% among films), against a bar of 11% and 64% for predicting no change", "least_change_taken_as_resolved": "26%"}, "refractive index": {"bar": "missed, with an error in a change of 4.1% among films, against a bar of 3.5% and 19% for predicting no change", "least_change_taken_as_resolved": "7%"}, "dielectric constant κ": {"bar": "missed, with an error in a change of 37% (45% among films), against a bar of 15% and 90% for predicting no change", "least_change_taken_as_resolved": "57%"}, "Tauc gap": {"bar": "missed, with an error in a change of 23%, against a bar of 9% and 39% for predicting no change", "least_change_taken_as_resolved": "26%"}, "mean bond length": {"bar": "missed, with an error in a change of 2.7% among films, against a bar of 2% and 22% for predicting no change", "least_change_taken_as_resolved": "4%"}, "mean coordination number": {"bar": "missed, with an error in a change of 13% (15% among films), against a bar of 10% and 69% for predicting no change", "least_change_taken_as_resolved": "17%"}}}, "atoms_in_the_cell": {"O": 69, "Ta": 26, "Zr": 2}, "density_g_per_cm3": 7.795, "mean_coordination": 6.0, "mean_bond_length_angstrom": 1.983, "formation_energy_ev_per_atom": -3.058, "failures": ["It gave no elastic constants. They came out unstable, which this method's noise can cause."], "structure_from_the_learned_potential": {"cubic_cell_side_angstrom": 11.173, "positions_angstrom": {"O": [[5.588, 8.923, 10.509], [1.485, 0.507, 7.74], [6.101, 1.236, 5.963], [8.921, 7.058, 3.965], [1.686, 6.5, 1.323], [3.938, 5.015, 3.332], [5.583, 5.562, 9.632], [6.335, 0.441, 3.504], [6.484, 3.133, 8.498], [2.032, 3.798, 2.706], [7.609, 7.26, 9.06], [8.513, 1.052, 7.686], [0.293, 7.432, 5.629], [3.012, 10.312, 9.574], [10.6, 10.12, 4.888], [6.764, 4.306, 0.415], [1.101, 4.139, 7.726], [3.797, 2.231, 7.424], [10.466, 0.371, 1.808], [3.436, 0.935, 0.55], [0.323, 0.206, 10.334], [8.599, 9.748, 10.679], [5.066, 3.27, 4.926], [3.754, 1.702, 3.167], [10.813, 6.21, 7.935], [6.67, 5.413, 3.008], [6.621, 2.599, 2.529], [2.584, 6.549, 7.199], [9.668, 7.424, 0.221], [4.994, 4.766, 7.143], [2.888, 9.02, 0.999], [10.934, 8.368, 2.043], [10.303, 10.151, 8.22], [5.271, 7.916, 7.626], [8.941, 1.047, 10.316], [0.055, 5.607, 3.172], [9.072, 8.377, 6.743], [8.556, 3.753, 3.724], [5.911, 0.356, 0.411], [0.317, 5.712, 10.428], [9.25, 2.829, 1.105], [1.21, 9.138, 7.439], [10.755, 2.962, 9.866], [2.233, 2.557, 5.511], [7.255, 6.277, 6.842], [1.399, 10.119, 3.141], [6.702, 9.264, 5.66], [1.01, 2.416, 0.775], [3.974, 9.799, 4.619], [7.323, 7.665, 1.1], [7.337, 9.725, 8.477], [3.108, 4.512, 10.829], [4.606, 3.009, 0.841], [11.016, 2.14, 6.703], [8.787, 9.425, 2.765], [4.501, 10.481, 2.233], [1.956, 5.268, 4.969], [9.031, 5.564, 1.932], [5.819, 8.344, 3.134], [0.884, 8.597, 10.141], [7.408, 3.361, 6.011], [8.724, 1.474, 4.914], [10.471, 4.841, 5.617], [9.137, 3.947, 7.769], [2.288, 2.345, 9.409], [8.802, 5.112, 9.897], [4.89, 6.756, 5.071], [3.032, 7.45, 3.307], [4.792, 6.357, 1.207]], "Ta": [[5.184, 1.299, 1.793], [4.414, 6.493, 6.813], [0.398, 7.318, 0.186], [5.484, 2.815, 6.944], [0.897, 5.755, 6.57], [10.601, 10.097, 2.922], [1.969, 5.667, 3.022], [10.445, 4.697, 9.161], [5.226, 6.449, 3.133], [9.211, 2.392, 6.63], [10.817, 8.992, 6.396], [10.513, 1.635, 0.106], [1.809, 2.299, 7.418], [3.299, 3.196, 4.114], [8.784, 10.856, 9.033], [1.24, 10.261, 9.046], [2.672, 2.637, 11.157], [3.013, 9.298, 2.85], [7.965, 3.974, 1.78], [9.627, 5.318, 4.051], [7.037, 2.163, 4.499], [8.955, 7.627, 2.051], [4.934, 4.906, 0.052], [7.339, 8.404, 10.516], [5.749, 9.887, 4.184], [7.233, 8.135, 7.198]], "Zr": [[7.295, 5.037, 8.512], [4.198, 10.209, 0.009]]}}, "structure_relaxed_by_dft": {"cubic_cell_side_angstrom": 10.847, "positions_angstrom": {"O": [[5.29, 8.666, 9.821], [1.502, 10.773, 7.112], [6.267, 0.832, 5.437], [8.422, 6.864, 4.18], [1.424, 6.555, 1.189], [4.035, 4.818, 3.297], [4.856, 5.512, 8.913], [6.481, 0.687, 2.987], [6.184, 3.009, 8.35], [2.233, 3.755, 1.957], [7.398, 7.041, 9.191], [8.202, 1.176, 7.345], [0.067, 6.653, 5.308], [2.685, 9.801, 9.34], [10.144, 9.555, 5.059], [6.297, 4.733, 0.063], [1.889, 3.651, 7.02], [4.035, 1.412, 7.052], [9.849, 0.311, 1.855], [3.524, 0.942, 0.203], [10.697, 0.292, 9.609], [8.31, 10.082, 10.469], [5.147, 2.8, 4.482], [3.665, 1.68, 2.647], [0.122, 5.394, 7.786], [6.576, 5.81, 2.434], [6.532, 2.863, 2.006], [2.72, 6.246, 6.717], [8.717, 7.852, 0.635], [4.552, 4.078, 6.575], [2.648, 8.917, 1.175], [10.463, 8.18, 2.424], [9.894, 9.704, 7.75], [5.059, 7.833, 7.287], [8.75, 1.711, 9.884], [0.229, 5.344, 3.011], [8.81, 7.37, 6.931], [8.164, 4.007, 3.451], [5.913, 0.283, 0.122], [10.473, 6.002, 10.185], [9.205, 2.984, 1.322], [0.971, 8.151, 7.546], [0.268, 3.12, 10.123], [2.367, 1.991, 5.079], [6.671, 5.878, 7.092], [1.321, 10.09, 3.331], [6.958, 9.068, 5.704], [1.107, 1.576, 0.937], [4.253, 9.82, 4.522], [6.378, 8.051, 1.132], [7.317, 9.5, 8.337], [2.6, 4.417, 10.164], [4.379, 3.091, 0.427], [10.834, 1.995, 6.915], [8.206, 9.371, 3.12], [4.515, 10.267, 2.047], [2.006, 4.628, 4.502], [8.936, 5.83, 1.91], [6.004, 8.166, 3.458], [0.348, 8.657, 10.25], [7.234, 3.211, 5.784], [8.804, 1.662, 4.593], [10.048, 4.182, 5.445], [8.798, 3.88, 7.894], [2.254, 1.9, 8.973], [8.523, 4.548, 10.291], [5.089, 6.291, 5.055], [3.122, 7.416, 3.341], [4.022, 6.134, 1.262]], "Ta": [[5.196, 1.358, 1.402], [4.609, 6.001, 6.888], [10.667, 7.376, 0.552], [5.547, 2.471, 6.671], [1.239, 5.187, 6.24], [10.18, 9.838, 3.171], [2.108, 5.495, 2.591], [10.173, 4.427, 9.196], [4.982, 6.511, 3.209], [9.164, 2.522, 6.362], [10.34, 8.208, 6.376], [10.111, 1.569, 0.412], [2.104, 1.707, 7.023], [3.329, 3.024, 3.849], [8.794, 0.076, 8.816], [0.987, 9.751, 8.668], [2.395, 2.506, 10.73], [3.003, 9.358, 2.94], [7.798, 4.327, 1.343], [9.524, 5.356, 4.005], [7.098, 2.334, 3.985], [7.801, 7.594, 2.402], [4.322, 4.954, 10.687], [7.126, 8.577, 10.289], [6.077, 10.058, 4.33], [6.959, 7.948, 7.243]], "Zr": [[7.001, 4.813, 8.839], [4.042, 9.801, 10.806]]}}, "run_times": ["melt and quench on the learned potential PET-MAD-S 1.6 (with VASP's single points, to correct its pressure), 6 runs (97 to 100 atoms): 4,914 to 7,905 s each on 4 vCPUs (AMD EPYC, Intel Xeon).", "r²SCAN+rVV10 relaxation in VASP, 6 runs (97 to 100 atoms): 550 to 2,264 s each on 16 vCPUs (AMD EPYC, Intel Xeon).", "r²SCAN response to a field in VASP, 4 runs (97 to 100 atoms): 1,869 to 3,613 s each on 16 vCPUs (AMD EPYC).", "r²SCAN+rVV10 force constants in VASP, 4 runs (97 to 100 atoms): 549 to 1,031 s each on 16 vCPUs (AMD EPYC).", "r²SCAN+rVV10 elastic constants in VASP, 5 runs (97 to 100 atoms): 1,117 to 1,429 s each on 16 vCPUs (AMD EPYC).", "HSE06 levels in VASP, 4 runs (97 to 100 atoms): 266 to 379 s each on 16 vCPUs (AMD EPYC, Intel Xeon).", "r²SCAN optical spectrum in VASP, 4 runs (97 to 100 atoms): 595 to 1,040 s each on 16 vCPUs (AMD EPYC, Intel Xeon).", "r²SCAN response to a field in VASP (again, by damped steps, as the Born charges had missed their sum rule) (97 atoms): 4,244 s on 16 vCPUs (AMD EPYC).", "r²SCAN+rVV10 elastic constants in VASP, with no result: 878 s on 16 vCPUs (AMD EPYC)."]}